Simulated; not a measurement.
{"formula": "Rb2F13", "space_group": "P-1", "property": "refractive index and optical absorption", "method": {"name": "r²SCAN by independent particles, moved to HSE06's gap, without excitons, local fields, phonons or spin–orbit coupling", "program": "dft", "known_error": "We have no test on magnets, and in our tests on 54 other crystals with direct gaps over 1.2 eV, it missed the refractive index measured below the gap by 3% on average."}, "notes": ["In a magnet one shift for all transitions is crude, and those within an ion's own shell, which colour many such crystals, are missing.", "The onsets share the error of HSE06's gap. We have no test on such magnets, and in our tests on 44 magnetic insulators of 3d metals HSE06 missed the measured gap by 0.7 eV on average.", "Coordinates of k are in the reciprocal axes of the conventional cell.", "The remaining notes are on the crystal's structure and ground state.", "DFT overbinds the F₃⁻ ion. In our test of the free ion, F⁻ and F₂ bind by 1.03 eV in CCSD(T), but by 1.76 in r²SCAN and 1.24 in HSE06. So a crystal that holds it can seem more stable than it is, by about that difference for each ion. In our tests on three salts of Br₃⁻ and I₃⁻, which are measured from the solid halogens, r²SCAN and HSE06 differed by under 0.1 eV, against 0.6 to 0.7 for those of F₃⁻.", "Where the moments lie on non-metals, the gap in r²SCAN can be far narrower than a hybrid functional's.", "r²SCAN can choose the wrong magnetic order, or give one to a crystal that really has none."], "caution": "Some of these results are doubtful; see the notes after them.", "structure": {"cell": {"a": 4.723, "b": 6.203, "c": 8.805, "alpha": 94.05, "beta": 103.18, "gamma": 106.26}, "sites": [["Rb", "2i", 0.4289, 0.9667, 0.7456], ["F", "1a", 0, 0, 0], ["F", "2i", 0.3327, 0.4409, 0.7854], ["F", "2i", 0.1349, -0.0002, 0.4307], ["F", "2i", 0.2025, 0.3856, 0.4129], ["F", "2i", 0.2094, 0.6169, 0.4098], ["F", "2i", 0.141, 0.7771, -0.0238], ["F", "2i", 0.6397, 0.5582, 0.8704]], "relaxed_in": "r²SCAN", "starting_structure": "a calculated one from the Alexandria database"}, "values": {"refractive_index_at_long_wavelengths": 1.58, "electronic_permittivity": 2.49, "refractive_index_at_589_nm": 1.63, "refractive_index_at_589_nm_by_polarisation": {"at 10° from c": 1.39, "at 35° from a": 1.56, "at 20° from b": 1.89}, "birefringence_at_long_wavelengths": 0.432, "birefringence_at_589_nm": 0.499, "abbe_number": 16, "onset_of_direct_absorption_at_1_per_μm_eV": 3.96, "onset_above_band_gap_eV": 0.01, "onset_of_direct_absorption_at_10_per_μm_eV": 4.81, "direct_absorption_at_589_nm_per_μm": 0, "efficiency_of_an_ideal_solar_cell_0.5_μm_thick_by_direct_absorption_percent": 0.0}, "ground_state": {"method": "r²SCAN", "program": "dft", "energy_above_hull_meV_per_atom": 25, "magnetic_order": "ferromagnetic", "kind_of_order_is_decided_in_this_method": false}, "notes_on_the_results": {"notes": ["Every transition is moved up by 1.70 eV, which makes the least direct gap 3.96 eV, as in HSE06. That is also its band gap, to within 0.02 eV.", "The transition across r²SCAN's least direct gap, at the zone-boundary point k = (−0.5, 0.5, 0.5), is weak: its Kane energy 2|p|²/m is 0.13 eV, as a mean over polarisations. The first transition at that point whose mean Kane energy is 1 eV or more lies 1.12 eV higher.", "Some polarisation reaches 1 per μm at 3.96 eV, but from 4.19 to 4.65 eV none does, and only at 4.77 eV do they all. The first polarisation lies at 3° from b and the last at 50° from c, 87° apart. In between, the strongest absorption falls back to 0.03 per μm, at 4.60 eV.", "Up to 11 eV, the mean ε₂, smoothed by 0.1 eV, has peaks of 12 at 5.1 eV and 0.41 at 7.7 eV.", "A weaker band lies below the main absorption, and the onset at 1 per μm may be either's.", "The remaining notes are on the crystal's structure and ground state.", "The crystal's relaxation moved far from the starting structure.", "The magnetic order is undecided, since the lowest states are too close to rank with confidence."]}, "run_times": {"this_property": ["HSE06 single point with band energies (15 atoms, 32 k-points, bands at 4 k-points, spin-polarised): 15 s on 16 vCPUs (AMD EPYC).", "r²SCAN single point with independent-particle optics (15 atoms, 168 k-points, 105 bands, k·p interpolation between the k-points, spin-polarised): 56 s on 16 vCPUs (Intel Xeon).", "r²SCAN single point with independent-particle optics (15 atoms, 168 k-points, 1 k-point for the optics, 23 empty bands, spin-polarised): 32 s on 16 vCPUs (Intel Xeon).", "Together these used 27 vCPU-minutes."]}}